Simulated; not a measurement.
{"formula": "C12H26N2O10", "space_group": "P-1", "property": "spin–orbit splittings at the band edges", "method": {"name": "r²SCAN with spin–orbit coupling", "program": "dft", "known_error": "In our tests on 11 semiconductors with no atom heavier than tellurium, r²SCAN's split-off energies were typically 5% under the measured ones (in Carrier and Wei, arXiv:cond-mat/0403409), while its gaps are usually too narrow, and its spin splittings have had only one test against measurement (Sakano et al., arXiv:1205.3005)."}, "notes": ["The bands, and so the gap, were made self-consistent with spin–orbit coupling, with no atom moved.", "The crystal has an inversion, which with time reversal keeps every level twofold, so no band's spins are split.", "Coordinates of k are in the reciprocal axes of the conventional cell.", "The remaining notes are on the crystal's structure and ground state.", "The gap in r²SCAN+rVV10 is typically 20 to 30% too narrow, by our tests."], "structure": {"cell": {"a": 5.628, "b": 8.086, "c": 9.056, "alpha": 87.4, "beta": 73.59, "gamma": 83.38}, "sites": [["C", "2i", 0.0851, 0.2578, 0.4169], ["C", "2i", 0.1155, 0.4463, 0.0075], ["C", "2i", 0.1154, 0.9491, 0.0114], ["C", "2i", 0.167, 0.7047, 0.4697], ["C", "2i", 0.2727, 0.3662, 0.858], ["C", "2i", 0.2933, 0.8843, 0.8625], ["H", "2i", 0.0671, 0.8445, 0.0911], ["H", "2i", 0.0765, 0.1671, 0.334], ["H", "2i", 0.066, 0.3479, 0.0942], ["H", "2i", 0.1501, 0.3699, 0.3552], ["H", "2i", 0.1552, 0.6226, 0.3796], ["H", "2i", 0.2175, 0.0232, 0.0659], ["H", "2i", 0.2341, 0.5187, 0.051], ["H", "2i", 0.2203, 0.074, 0.5477], ["H", "2i", 0.2822, 0.2634, 0.5821], ["H", "2i", 0.2918, 0.639, 0.5321], ["H", "2i", 0.3676, 0.827, 0.3004], ["H", "2i", 0.4444, 0.1584, 0.4189], ["H", "2i", 0.5014, 0.7621, 0.9867], ["O", "2i", 0.2171, 0.3998, 0.736], ["O", "2i", 0.2532, 0.8563, 0.4023], ["O", "2i", 0.2636, 0.9235, 0.7359], ["O", "2i", 0.4602, 0.2631, 0.8673], ["O", "2i", 0.4858, 0.7819, 0.8728], ["N", "2i", 0.2711, 0.1849, 0.4965]], "relaxed_in": "r²SCAN+rVV10", "starting_structure": "a measured one from the Crystallography Open Database"}, "values": {"r²SCAN_gap_without_the_coupling_eV": 5.14, "r²SCAN_gap_with_the_coupling_eV": 5.14, "valence_top_at": "near k = (0.31, −0.03, 0.11)", "conduction_bottom_at": "Γ", "valence_spin_splitting_meV": 0, "valence_spin_splitting_coefficient_α_eV_Å": 0, "conduction_spin_splitting_meV": 0, "conduction_spin_splitting_coefficient_α_eV_Å": 0}, "ground_state": {"method": "r²SCAN+rVV10", "program": "dft", "energy_above_hull_meV_per_atom": 107, "magnetic_order": "none"}, "notes_on_the_results": {"notes": ["Without the coupling, neither edge is a threefold level that lies clear of the other bands, so no split-off energy is given."]}, "run_times": {"this_property": ["r²SCAN single point, 2 runs (50 atoms): 5 s (32 k-points) and 11 s (112 k-points) on 16 vCPUs (AMD EPYC).", "r²SCAN single point with band energies, 2 runs (50 atoms, 32 k-points): 9 s (bands at 22 k-points) and 16 s (bands at 130 k-points) on 16 vCPUs (AMD EPYC).", "r²SCAN+SOC single point with band energies (50 atoms, 32 k-points, with a search for the band edges over many further k-points): 24 s on 16 vCPUs (AMD EPYC).", "Together these used 17 vCPU-minutes."]}}